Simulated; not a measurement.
{"formula": "CoSb3", "space_group": "Im-3", "property": "a first look at the phonon spectrum and its stability", "method": {"name": "harmonic phonons in a learned potential, starting from the crystal as relaxed in r²SCAN", "program": "the learned potential PET-OMAD", "settings": {"potential": "PET-OMAD"}, "run_in": "PET-OMAD", "by_quantity": ["standard entropy: PET-OMAD, harmonic, on a structure that the potential relaxed and DFT didn't, at 298 K", "heat capacity: PET-OMAD, harmonic, at constant volume, on a structure that the potential relaxed and DFT didn't, at 298 K", "highest phonon at Γ without LO–TO splitting: PET-OMAD, harmonic, on a structure that the potential relaxed and DFT didn't"], "in_general": "The potential, and not DFT, relaxes the crystal. Force constants come from moving each atom in a supercell. A potential has no electric fields or spins, so the LO–TO splitting is missing. In PET-MAD, 14 of 217 non-magnetic crystals known at room temperature have imaginary modes, and nine in ten of the stable ones' entropies lie within 8% of measured ones (CRC Handbook; Robie and Hemingway, 1995). The potential gives the forces, and no DFT is run. Our own scripts relax the crystal, and find the force constants and frequencies at the calculated wavevectors. phonopy interpolates, and the scripts sum over its modes."}, "notes": ["Dispersion: every mode's frequency in cm⁻¹ along three lines from Γ, in the reciprocal axes of the conventional cell, up to the wave that doubles the primitive cell. A point with * is interpolated."], "values": {"has_no_imaginary_phonon_by_a_learned_potential": true, "lowest_optical_phonon_at_Γ_(negative_if_imaginary)_by_a_learned_potential_in_cm⁻¹": 77, "highest_phonon_at_Γ_without_the_LO_shift_by_a_learned_potential_in_cm⁻¹": 270, "lowest_phonon_among_the_waves_that_double_the_cell_(negative_if_imaginary)_by_a_learned_potential_in_cm⁻¹": 55, "most_imaginary_phonon_(negative_or_0_if_there_is_none)_by_a_learned_potential_in_cm⁻¹": 0, "top_of_the_phonon_spectrum_by_a_learned_potential_in_cm⁻¹": 282, "mean_phonon_frequency_by_a_learned_potential_in_cm⁻¹": 160, "ratio_of_the_lowest_phonon_gap's_upper_edge_to_its_lower_(1_if_there_is_no_gap)_by_a_learned_potential": 1.2, "zero-point_energy_by_a_learned_potential_in_meV_per_atom": 29.7, "vibrational_entropy_at_298_K_by_a_learned_potential_in_J/(K·mol_of_atoms)": 34.7, "harmonic_heat_capacity_at_298_K_by_a_learned_potential_in_J/(K·mol_of_atoms)": 23.6}, "structure": {"cell": {"a": 9.056}, "sites": [["Co", "8c", 0.25, 0.25, 0.25], ["Sb", "24g", 0, 0.1586, 0.334]], "relaxed_in": "r²SCAN", "starting_structure": "a measured one from the Crystallography Open Database"}, "notes_on_the_results": {"notes": ["Harmonic phonons in the learned potential PET-OMAD, which learned PBEsol, from moving each atom in a supercell at least 17 Å across. The potential itself relaxed the crystal, to 22.71 Å³ per atom, and every value here is for that structure, which DFT didn't relax. The potential has no electric fields, so a polar insulator's LO–TO splitting is missing, and the top of its spectrum may be too low.", "Stability: no mode is imaginary at the wavevectors that were calculated, and the interpolation finds none between them, though it can miss a weak instability to a uniform strain.", "At Γ the optical modes are at 77 (×3), 80 (×3), 107 (×3), 112, 121 (×3), 128 (×2), 129 (×2), 141 (×3), 144, 152 (×3), 173 (×3), 174, 182 (×2), 183 (×3), 244 (×3), 253, 257 (×3), 267 (×2) and 270 (×3) cm⁻¹. The whole spectrum's top is 282 cm⁻¹.", "On the zone's boundary, where a wave doubles the cell, the lowest mode at each point is 55 cm⁻¹ at H and 58 cm⁻¹ at N. The softest has 92% of its kinetic energy on Sb. Sb moves furthest.", "Branches, with each element's share of their kinetic energy: 36 from 0 to 202 cm⁻¹ (95% Sb); 12 from 243 to 282 cm⁻¹ (85% Co, 15% Sb). The gap between them is 41 cm⁻¹ wide, and the frequency of its upper edge is 1.20 times that of its lower edge.", "The mean frequency is 160 cm⁻¹. By element it is 239 for Co and 133 for Sb. At 298 K the root-mean-square displacement along one axis is 0.065 Å for Co and 0.076 Å for Sb.", "The zero-point energy is 29.7 meV per atom, and the vibrational free energy, with it, is −26 meV per atom at 298 K, −164 at 600 K and −406 at 1000 K. At 298 K the entropy is 34.7 and the heat capacity at constant volume 23.6 J/(K·mol of atoms), which is 94% of 3R. These leave out anharmonicity, thermal expansion and any part of the electrons or spins.", "Along (ζ, 0, 0), ζ = 0: 0 (×3), 77 (×3), 80 (×3), 107 (×3), 112, 121 (×3), 128 (×2), 129 (×2), 141 (×3), 144, 152 (×3), 173 (×3), 174, 182 (×2), 183 (×3), 244 (×3), 253, 257 (×3), 267 (×2), 270 (×3); ζ = 1/2: 43, 44, 66, 67, 73, 77, 84, 85, 87, 89, 102, 105, 114, 117, 120, 121, 129, 130, 132, 132, 136, 140, 143, 145, 147, 147, 154, 167, 168, 170, 174, 178, 180, 181, 181, 192, 244, 249, 250, 254, 254, 262, 262, 268, 269, 270, 273, 279; ζ = 1: 55 (×3), 77 (×3), 80 (×3), 90 (×3), 118 (×3), 126 (×2), 134 (×3), 137, 140 (×3), 156 (×2), 165, 167 (×3), 170 (×2), 180 (×3), 202, 243 (×3), 256, 257 (×3), 272 (×3), 280 (×2).", "Along (ζ, ζ, 0), ζ = 0: as above; ζ = 1/4*: 32, 40, 58, 71, 73, 74, 81, 82 (×2), 100, 101, 106, 115, 117, 118, 122, 131, 131, 135, 135, 136, 141, 142, 145, 146, 146, 152, 162, 171, 173, 177, 179, 181, 182, 183, 185, 246, 247, 250, 252, 258, 259, 262, 266, 268, 271, 271, 275; ζ = 1/2: 58, 60, 60, 69, 73, 81, 81, 82, 91, 95, 100, 103, 118, 120, 122, 123, 124, 127, 131, 134, 138, 140, 141, 142, 142, 147, 151, 151, 170, 172, 175, 179, 181, 182, 183, 187, 247, 250, 251, 253, 260, 262, 263, 265, 269, 271, 273, 282.", "Along (ζ, ζ, ζ), ζ = 0: as above; ζ = 1/2: 61 (×2), 74 (×3), 82 (×3), 94 (×3), 101, 125 (×3), 129 (×2), 131 (×3), 134, 137 (×3), 147 (×3), 154 (×3), 181 (×2), 183 (×3), 184, 250 (×3), 261, 262 (×2), 264 (×3), 276 (×3); ζ = 1: 55 (×3), 77 (×3), 80 (×3), 90 (×3), 118 (×3), 126 (×2), 134 (×3), 137, 140 (×3), 156 (×2), 165, 167 (×3), 170 (×2), 180 (×3), 202, 243 (×3), 256, 257 (×3), 272 (×3), 280 (×2)."]}, "run_times": {"this_calculation": ["The learned potential PET-OMAD, relaxation, and finite-displacement phonons in a supercell (256 atoms, 96 displacements): 93 s on 4 vCPUs (AMD EPYC).", "phonopy, phonon spectrum and thermal properties from given force constants (16 atoms): 2 s on 4 vCPUs (AMD EPYC).", "phonopy, phonon dispersion from given force constants (16 atoms): 1 s on 4 vCPUs (AMD EPYC).", "Together these used 6.4 vCPU-minutes."]}}